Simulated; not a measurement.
{"formula": "NaAg2InBr6", "space_group": "R3", "property": "band gap", "method": {"name": "HSE06, without phonons or spin–orbit coupling, but for the values that name the coupling", "program": "dft", "known_error": "In our tests on 80 compounds of Cu or Ag, HSE06 missed the measured gap by 0.35 eV on average, and was usually too narrow."}, "structure": {"cell": {"a": 7.07, "c": 19.171}, "sites": [["Na", "3a", 0, 0, 0], ["Ag", "3a", 0, 0, 0.1901], ["Ag", "3a", 0, 0, 0.7029], ["In", "3a", 0, 0, 0.5082], ["Br", "9b", 0.0255, 0.3409, 0.0971], ["Br", "9b", 0.0328, 0.6724, 0.2601]], "relaxed_in": "r²SCAN+rVV10", "starting_structure": "a calculated one from the Alexandria database"}, "values": {"band_gap_eV": 2.49, "gap_type": "direct", "valence_top_at": "Γ", "conduction_bottom_at": "Γ", "least_direct_gap_eV": 2.49, "band_gap_with_spin_orbit_eV": 2.47}, "ground_state": {"method": "r²SCAN+rVV10", "program": "dft", "energy_above_hull_meV_per_atom": 26, "band_gap_eV": 1.7, "magnetic_order": "none"}, "notes_on_the_results": {"notes": ["The gap with spin–orbit coupling is HSE06's, less the 0.02 eV that the coupling takes from the gap in r²SCAN on this structure."]}, "run_times": {"this_property": ["HSE06 single point with band energies (10 atoms, 50 k-points, bands at 2 k-points): 44 s on 16 vCPUs (Intel Xeon).", "r²SCAN single point, 2 runs (10 atoms): 12 s (50 k-points) and 21 s (162 k-points) on 4 vCPUs (Intel Xeon).", "r²SCAN single point with band energies, 2 runs (10 atoms, 50 k-points): 11 s (bands at 3 k-points) and 22 s (bands at 40 k-points) on 4 vCPUs (Intel Xeon).", "r²SCAN+SOC single point with band energies (10 atoms, 50 k-points, with a search for the band edges over many further k-points): 47 s on 16 vCPUs (Intel Xeon).", "Together these used 29 vCPU-minutes.", "Of these, the runs added for a study of the band edges with spin–orbit coupling (methods run: r²SCAN, r²SCAN+SOC) used 17 vCPU-minutes.", "A calculation may also rest on runs that weren't added for it."]}}